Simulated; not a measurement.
{"formula": "Hf3VRu2", "space_group": "P4/mmm", "property": "Mössbauer parameters", "of": {"nucleus": "99Ru"}, "method": {"name": "r²SCAN", "program": "dft", "known_error": "In our tests its isomer shifts missed 11 measured ones by 0.06 mm/s on average, of a range of 1.9."}, "notes": ["The parameters are for atoms at rest. Velocities are for the γ ray of 89.4 keV. The coupling is eQVzz, for the excited level's tabulated quadrupole moment Q of +231 mb (Stone, IAEA, INDC(NDS)-0833, 2021).", "The hyperfine field rests on the calculated magnetic order, leaves out its orbital and dipolar parts, which can be as large, and isn't given as a value. In our tests on two oxides, with parallel spins, it was 0.9 and 2.9 times the measured one.", "The isomer shift is against Ru metal, from the density at the nucleus by a straight line that is fitted to the measured shifts of 11 sites. Four of those are complex ions, which we calculated in salts of our own choice. We haven't compared this nucleus's calculated couplings with measured ones.", "Spin–orbit coupling is left out, which can move the gradients at and beside Hf. In our tests it moved some heavy elements' by next to nothing, and Bi's in Bi₂Se₃ by over half.", "The gradients are those of the magnetic state, whose order, uneven filling of the orbitals or slight distortion can give a site a gradient or an asymmetry that the structure's symmetry forbids.", "The remaining notes are on the crystal's structure and ground state.", "r²SCAN can give a metal moments that are too large, or that the real one lacks, and can choose the wrong order."], "values": {"sites": {"Ru": {"isomer_shift_mm_per_s": -0.09, "quadrupole_coupling_mm_per_s": -0.24, "Vzz_1e21_V_per_m2": -3.12, "asymmetry": 0, "Vzz_axis": "along c", "contact_hyperfine_field_T": null}}}, "structure": {"cell": {"a": 3.259, "c": 9.858}, "sites": [["Hf", "1a", 0, 0, 0], ["Hf", "2g", 0, 0, 0.3252], ["V", "1d", 0.5, 0.5, 0.5], ["Ru", "2h", 0.5, 0.5, 0.1638]], "relaxed_in": "r²SCAN", "starting_structure": "a calculated one from the Alexandria database"}, "ground_state": {"method": "r²SCAN", "program": "dft", "energy_above_hull_meV_per_atom": 0, "magnetic_order": "antiferromagnetic"}, "notes_on_the_results": {"notes": ["At Ru the calculation gives a contact hyperfine field of size 11.3 T.", "By Löwdin's projections, Ru's d orbitals hold 7.42 electrons, and dxy + dx²−y² − (dxz + dyz)/2 − dz² is 0.00, with z along the axis of Vzz. These counts move charge from anions to cations, so they compare only between sites with like neighbours, and to about 0.03 electron. A positive imbalance makes Vzz more positive, but uneven p orbitals, which aren't counted, often outweigh it."]}, "run_times": {"this_property": ["r²SCAN single point with electric field gradients, 2 runs (12 atoms, spin-polarised): 31 s (512 k-points) and 44 s (1,125 k-points) on 16 vCPUs (AMD EPYC).", "r²SCAN single point (12 atoms, 512 k-points, spin-polarised): 37 s on 16 vCPUs (AMD EPYC).", "Together these used 30 vCPU-minutes."]}}